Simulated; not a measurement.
{"formula": "Cu2O(SO4)", "space_group": "C2/m", "property": "relaxed structure and ground state", "method": {"name": "rev-vdW-DF2", "program": "VASP 6.6.1", "in_general": "The crystal is relaxed with density functional theory in VASP, a plane-wave PAW code, using rev-vdW-DF2, a nonlocal van der Waals functional, with spin. DFT starts from a learned potential's guess (PET-MAD or PET-OMat) where that lies near the starting structure, and from the starting structure too where the guess goes far. A few collinear magnetic orders are tried wherever a moment survives, and the relaxation keeps the starting symmetry unless such an order lowers it. All this is at 0 K, for perfectly ordered crystals, without zero-point energy, spin–orbit coupling or a Hubbard U. VASP gives the energies, forces and stresses, and our own optimiser moves the atoms and the cell, with the stress corrected for the finite cutoff."}, "values": {"volume_Å3_per_atom": 12.09, "density_g_per_cm3": 4.1, "formation_energy_eV_per_atom": -0.98, "band_gap_eV": 0.25, "least_direct_gap_eV": 0.32, "magnetic_order": "antiferromagnetic", "net_spin_moment_μB_per_formula_unit": 0.0, "largest_atomic_spin_moment_μB": 0.49}, "structure": {"cell": {"a": 9.362, "b": 6.361, "c": 7.691, "beta": 122.33}, "sites": [["Cu", "4e", 0.25, 0.25, 0], ["Cu", "4i", 0.0781, 0, 0.222], ["S", "4i", 0.4077, 0, 0.6844], ["O", "4i", 0.1485, 0, 0.0178], ["O", "4i", 0.3051, 0, 0.4564], ["O", "4i", 0.3068, 0, 0.7786], ["O", "8j", 0.0205, 0.3065, 0.7479]], "relaxed_in": "rev-vdW-DF2", "starting_structure": "a measured one from the Crystallography Open Database", "before_relaxation": {"space_group": "C2/m", "cell": {"a": 9.37, "b": 6.319, "c": 7.639, "beta": 122.34}, "sites": [["Cu", "4e", 0.25, 0.25, 0], ["Cu", "4i", 0.0721, 0, 0.2182], ["S", "4i", 0.3976, 0, 0.6843], ["O", "4i", 0.1514, 0, 0.0217], ["O", "4i", 0.2947, 0, 0.4593], ["O", "4i", 0.2962, 0, 0.7768], ["O", "8j", 0.0084, 0.3094, 0.7502]]}}, "measured": ["Measured at an unlisted temperature: a = 9.370 Å, b = 6.319 Å, c = 7.639 Å and β = 122.34° (Effenberger, Monatshefte für Chemie - Chemical Monthly, 1985; COD 9009694). The relaxed volume is 1.3% larger. In the measured cell, the relaxed fractional coordinates put every atom within 0.13 Å of its measured place."], "notes_on_the_results": {"notes": ["Relaxed Cu₂O(SO₄): space group C2/m, 16 atoms in the primitive cell, 12.09 Å³ per atom, 4.10 g/cm³", "Neighbours: Cu1 has 6 O (2 at 1.89, 2 at 2.01 and 2 at 2.58 Å). Cu2 has 5 O at 1.92 to 2.22 Å [distorted CuO₅ trigonal bipyramid]. S has 4 O (1 at 1.47, 1 at 1.48 and 2 at 1.52 Å). O1 has 4 Cu (2 at 1.89, 1 at 1.93 and 1 at 2.00 Å). O2 has 1 S at 1.48 Å and 1 Cu at 1.92 Å (S–O–Cu 144°). O3 has 1 S at 1.47 Å and 2 Cu at 2.58 Å. O4 has 1 S at 1.52 Å and 2 Cu at 2.01 and 2.22 Å. The shortest Cu–Cu distance is 2.91 Å.", "Formation energy: −0.980 eV per atom, from fcc Cu (space group Fm-3m), orthorhombic S₈ (space group Fddd) and O₂ molecules.", "Magnetism: antiferromagnetic, with no net moment. Spins are parallel out to 2.91 Å, and opposed in half of the Cu1–Cu2 pairs at 3.04 Å and in all of the Cu1–Cu1 pairs at 3.18 Å. The spins form (010) layers 1.6 Å apart, two up and two down. The moments within atomic spheres, whose radii are about 0.4 of each atom's shortest bond and so grow with it, are Cu1 ±0.40, Cu2 ±0.49, O1 ±0.23, O4 ±0.03 μB.", "This is the lowest state found from 15 collinear starts. On the structure relaxed from parallel spins, rougher runs with fewer k-points give the states these energies in meV per Cu, by the share of pairs that are opposed: this order (none of Cu2–Cu2 at 2.90 Å, half of Cu1–Cu2 at 3.05 Å, none of Cu1–Cu1 at 4.70 Å and all of Cu2–Cu2 at 4.90 Å), −13.4; none of Cu2–Cu2 at 2.90 Å, half of Cu1–Cu2 at 3.05 Å, none of Cu1–Cu1 at 4.70 Å and none of Cu2–Cu2 at 4.90 Å, −13.1; all of Cu2–Cu2 at 2.90 Å, half of Cu1–Cu2 at 3.05 Å, all of Cu1–Cu1 at 4.70 Å and none of Cu2–Cu2 at 4.90 Å, −5.4; none of Cu2–Cu2 at 2.90 Å, all of Cu1–Cu2 at 3.05 Å, none of Cu1–Cu1 at 4.70 Å and none of Cu2–Cu2 at 4.90 Å, 0. With each relaxed and with the full k-points, this state lies 15.8 meV per Cu below the state that parallel spins led to. Some spins of a parallel start turned over by themselves, so there is no relaxed parallel state to compare with. The list leaves out further states, from −4.5 up.", "This order shifts atoms by up to 0.03 Å, which is averaged out in the structure above. Before that averaging, Cu1 has 6 O (4 at 1.89 to 2.02 and 2 at 2.57 to 2.60 Å).", "Band gap (rev-vdW-DF2): 0.25 eV, indirect. The least direct gap is 0.32 eV. That is in the zone of the magnetic cell, which is twice as large as the crystal's primitive cell and folds its bands."]}, "run_times": {"this_calculation": ["VASP, rev-vdW-DF2 single point, 21 runs: from 65 s (16 atoms, 64 k-points, light settings) to 12 min (32 atoms, 32 k-points, spin-polarised, light settings) on 32 vCPUs, summing to 92 min.", "The learned potential PET-OMat, finite-difference Hessian to precondition DFT's relaxation, 3 runs: from 8 s (16 atoms) to 12 s (32 atoms) on 4 vCPUs, summing to 30 s.", "VASP, rev-vdW-DF2 relaxation, 3 runs (spin-polarised): from 10 min (32 atoms, 24 k-points, 4 steps) to 12 min (16 atoms, 120 k-points, 4 steps) on 32 vCPUs (AMD EPYC), summing to 33 min.", "VASP, rev-vdW-DF2 single point with band energies (32 atoms, 120 k-points, bands at 206 k-points, spin-polarised): 35 min on 32 vCPUs (AMD EPYC).", "Together these used 86 vCPU-hours."]}}